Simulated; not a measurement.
{"formula": "Ga7AlAs8", "space_group": "F-43m", "property": "a dopant's or impurity's charge states, levels and formation energy", "of": {"defect": "Ba on Ga's site", "site": ["Ga", "24g", 0.0002, 0.25, 0.25]}, "series": ["Guests on Ga's site in Ga7AlAs8 (F-43m)", "Ba on Ga's site in different crystals"], "results": {"r²SCAN": {"method": {"name": "r²SCAN supercell at one k-point, searched from several starting structures in PBEsol, corrected for its size, and set against HSE06's band edges, with the energies of the states that are stable or nearly so from a larger supercell of 128 atoms at four k-points", "program": "VASP 6.6.1 for the supercells and the alignment of the band edges, and our DFT code for the host's permittivities, gap in HSE06 and competing phases, with our own scripts for the search, the relaxations and the size correction", "known_error": "As it's run here, 23 levels of single acceptors were 0.20 eV from measured ones on average, or 48% of their mean depth, and mostly too deep. It gave no value for 1 more, which may be the harder ones. The tests of the method as it's run here weren't blind: the calculation, and our rules for which values count, were refined after results on those cases had been seen, though nothing was fitted to them. With earlier builds and no larger supercell, a blind test missed our pass mark on 15 acceptors, whose depths were 0.20 eV from measured ones on average (75% of the mean depth), and mostly too large. Formation energies were checked only for 8 interstitial 3d metals in Si, and were 0.43 eV (16%) from measured ones on average, and mostly too low.", "formation_energies": "They are VASP's, all lowered by 0.01 eV, which is our DFT code's difference from it on single points at a charge of −1, each with its own elements. That is because VASP's PAW files here are lighter."}, "values": {"host_band_gap_in_HSE06_eV": 1.48, "stable_charges": [0, -1], "further_charges_may_be_stable": true, "transition_levels": [{"charges": "0/-1", "above_valence_band_eV": 0.65, "below_conduction_band_eV": 0.83}], "formation_energy_with_fermi_level_at_valence_band_top_eV": {"0": 3.57, "-1": 4.22}, "formation_energy_with_fermi_level_in_mid_gap_eV": 3.48, "growth_for_these_energies": {"favours_the_defect": "most", "chemical_potentials_from_elements_at_0_K_eV": {"Ba": -2.64, "Ga": -0.75}, "in_equilibrium_with": ["solid GaAs from the Materials Project", "solid AlAs from the Materials Project", "solid BaAs₃ from the Materials Project", "solid Ba₃Al₃As₅ from the Materials Project"]}, "unpaired_electrons": {"0": 1, "-1": 0}, "capture_of_a_carrier": {"check_of_the_relaxation_energy": {"method": "r²SCAN in VASP, on its own structures, corrected for each cell's size", "in_the_first_supercell_at_one_k_point_eV": 0.31, "in_128_atoms_with_four_k_points_eV": 0.28}, "charge_before": 0, "captures": "electron", "zero_phonon_line_eV": 0.83, "relaxation_energy_eV": 0.31, "mean_phonon_energy_meV": 16, "huang_rhys_factor": 19.1, "classical_barrier_to_nonradiative_capture_eV": 0.22, "emission_peak_if_radiative_eV": 0.52, "emission_width_at_300_K_eV": 0.3}}, "bader_charges": {"method": "Bader's partition of r²SCAN's density in our DFT code, on VASP's structures and spins, in units of e. They are usually much smaller than formal charges.", "by_the_cell's_charge": {"+1": {"guest": 1.28, "atom_that_it_replaces": 0.77, "nearest_neighbours": [{"element": "Ga", "count": 3, "mean_charge": 0.71, "in_the_perfect_crystal": 0.77}, {"element": "As", "count": 4, "mean_charge": -0.96, "in_the_perfect_crystal": -0.94}]}, "0": {"guest": 1.28, "atom_that_it_replaces": 0.77, "nearest_neighbours": [{"element": "Ga", "count": 1, "mean_charge": 0.72, "in_the_perfect_crystal": 0.77}, {"element": "As", "count": 4, "mean_charge": -1.04, "in_the_perfect_crystal": -0.94}]}, "−1": {"guest": 1.28, "atom_that_it_replaces": 0.77, "nearest_neighbours": [{"element": "Ga", "count": 2, "mean_charge": 0.66, "in_the_perfect_crystal": 0.77}, {"element": "As", "count": 4, "mean_charge": -1.1, "in_the_perfect_crystal": -0.94}]}}}, "second_code": {"method": "Our DFT code repeated the stable states in r²SCAN as single points on VASP's structures and spins, with its own PAW files and its own energies of the elements. It then searched each for a lower electronic state, with the spin free and the atoms held. The structures, the band edges, any change in a larger supercell and any hydrogen-like estimate are taken from the first calculation, so those aren't checked.", "levels_above_valence_band": {"(0/−1)": {"VASP_eV": 0.65, "dft_eV": 0.65, "difference_as_percent_of_the_gap": 0.0}}, "formation_energy_from_the_elements_in_mid_gap": {"VASP_eV": 1.6, "dft_eV": 1.59, "difference_as_percent": -0.7}, "search_by_charge": {"+1": "It found no state more than 0.05 eV lower.", "0": "It found no state more than 0.05 eV lower.", "−1": "It found no state more than 0.05 eV lower."}}, "g0w0": {"method": "Our DFT code ran G₀W₀ from r²SCAN, without spin–orbit coupling, on the host's own cell, with a k-mesh of 2×2×2, and on the defect's closed shells, with the supercell's 64 sites and one k-point. A closed shell's quasiparticle gives the level with the atoms held, and our own code corrects that for the cell's size, taking its charge as a point. VASP's energy of the relaxation that follows is added where an electron leaves, and subtracted where one arrives. A level that takes several electrons at once is the mean of its steps. These levels weren't converged in the cell's size or checked against measurements, and a d or f level can depend strongly on the functional from which G₀W₀ starts.", "host's_gap_eV": 1.55, "levels": {"(0/−1)": {"r²SCAN's_level_as_percent_of_HSE06's_gap": 44, "G₀W₀'s_level_above_its_valence_band_eV": 0.7, "as_percent_of_its_gap": 45, "steps": [{"from_charge": -1, "to_charge": 0, "G₀W₀'s_level_with_the_atoms_held_eV": 0.53, "r²SCAN's_relaxation_energy_eV": 0.25, "change_in_a_larger_supercell_eV": -0.08}]}}}}, "HSE06": {"method": {"name": "HSE06 supercell at one k-point, with the atoms relaxed from where r²SCAN left them after a search in PBEsol, and corrected for its size, with r²SCAN's changes of energy in a larger supercell of 128 atoms at four k-points", "program": "Our DFT code, after the semilocal runs in VASP 6.6.1, with our own scripts for the search, the relaxations and the size correction", "known_error": "As it's run here, 22 levels of single acceptors were 0.12 eV from measured ones on average, or 29% of their mean depth. It gave no value for 2 more, which may be the harder ones. The tests of the method as it's run here weren't blind: the calculation, and our rules for which values count, were refined after results on those cases had been seen, though nothing was fitted to them."}, "values": {"host_band_gap_eV": 1.48, "stable_charges": null, "transition_levels": [{"charges": "+1/0", "above_valence_band_eV": null, "below_conduction_band_eV": null}, {"charges": "0/-1", "above_valence_band_eV": 0.59, "below_conduction_band_eV": 0.89}], "capture_of_a_carrier": {"check_of_the_relaxation_energy": {"method": "r²SCAN in VASP, on its own structures, corrected for each cell's size", "in_the_first_supercell_at_one_k_point_eV": 0.31, "in_128_atoms_with_four_k_points_eV": 0.28}, "charge_before": 0, "captures": "electron", "zero_phonon_line_eV": 0.89, "relaxation_energy_eV": 0.33, "mean_phonon_energy_meV": 16, "huang_rhys_factor": 20.9, "classical_barrier_to_nonradiative_capture_eV": 0.24, "emission_peak_if_radiative_eV": 0.56, "emission_width_at_300_K_eV": 0.31}}}, "DD-RSH-CAM": {"method": {"name": "DD-RSH-CAM supercell at one k-point, with the atoms relaxed from where r²SCAN left them after a search in PBEsol, and corrected for its size, with r²SCAN's changes of energy in a larger supercell of 128 atoms at four k-points", "program": "Our DFT code, after the semilocal runs in VASP 6.6.1, with our own scripts for the search, the relaxations and the size correction", "known_error": "As it's run here, 20 levels of single acceptors were 0.53 eV from measured ones on average, or 122% of their mean depth, and mostly too deep. We count that as a miss. It gave no value for 4 more, which may be the harder ones. The tests of the method as it's run here weren't blind: the calculation, and our rules for which values count, were refined after results on those cases had been seen, though nothing was fitted to them."}, "values": {"host_band_gap_eV": 1.71, "stable_charges": null, "transition_levels": [{"charges": "+1/0", "above_valence_band_eV": null, "below_conduction_band_eV": null}, {"charges": "0/-1", "above_valence_band_eV": 0.68, "below_conduction_band_eV": 1.03}], "capture_of_a_carrier": {"check_of_the_relaxation_energy": {"method": "r²SCAN in VASP, on its own structures, corrected for each cell's size", "in_the_first_supercell_at_one_k_point_eV": 0.31, "in_128_atoms_with_four_k_points_eV": 0.28}, "charge_before": 0, "captures": "electron", "zero_phonon_line_eV": 1.03, "relaxation_energy_eV": 0.33, "mean_phonon_energy_meV": 16, "huang_rhys_factor": 20.8, "classical_barrier_to_nonradiative_capture_eV": 0.37, "emission_peak_if_radiative_eV": 0.7, "emission_width_at_300_K_eV": 0.31}}}}, "agreement": "This defect has no settled list of stable charges in HSE06 or DD-RSH-CAM, so the functionals aren't compared on those, or on whether it has donor or acceptor levels. The one level that can be compared is (0/−1): r²SCAN, HSE06 and DD-RSH-CAM put it 44%, 40% and 40% of the way up their gaps, and differ by 4% of the gap. Levels that aren't settled in HSE06 and DD-RSH-CAM are left out of this comparison, and may differ more. These results aren't independent: the hybrids start from r²SCAN's structures and spins, or from each other's, and try no other charge, and r²SCAN takes HSE06's band edges.", "formation_energy_from_the_elements_in_mid_gap": {"about": "The guest comes from its element at 0 K, and any atom that it replaces returns to its own, so no compound limits their chemical potentials. The Fermi level is in the middle of HSE06's gap, and each method has its own lowest charge there. The elements have r²SCAN's structures and magnetic orders in each method, but for weak moments and moves worth under 0.05 eV, and any change that r²SCAN found in a larger supercell is added in each. Unless it's noted otherwise, the r²SCAN and rev-vdW-DF2 values are VASP's, shifted by our DFT code's difference from it on single points in r²SCAN. The HSE06 value comes from the same code and supercells as its levels, with no dispersion forces. The rev-vdW-DF2 value comes from single points in VASP on r²SCAN's structures and spins, at each charge within 0.5 eV of the lowest in r²SCAN. HSE06's and rev-vdW-DF2's formation energies haven't been checked against measurements.", "r²SCAN": {"program": "VASP, shifted towards our DFT code", "charge": -1, "energy_eV": 1.59}, "HSE06": {"no_value": "It isn't settled in this method."}, "rev-vdW-DF2": {"program": "VASP, shifted towards our DFT code", "charge": -1, "energy_eV": 1.41}, "agreement": {"on_the_sign": "they agree", "spread_eV": 0.18, "spread_as_percent_of_the_mean_size": 12}}, "explaining_quantities": {"about": "These are for the first supercell, and the charges that came out stable, except those whose energy is only an estimate. Each functional relaxes from the last one's structure, and stops once it's predicted to gain under 8 meV more (16 in r²SCAN, after its first step), so distances may be a few hundredths of an Å off its own minimum, or still the last one's. One k-point can split bonds that should be equal, by as much as 6% for a soft centre in a narrow gap, and so a splitting of that size doesn't show a real distortion. A guest's move off its site may be false too. Orbitals are Kohn–Sham ones at the supercell's one k-point, which misses the band edges, and count from that functional's own valence-band top with no correction for the cell's charge, so they aren't transition levels. The nearest atoms needn't all be bonded.", "host_band_edges_on_r²SCAN's_structure_with_the_mean_potentials_aligned": {"r²SCAN": {"valence_band_top_eV": 0.0, "conduction_band_bottom_eV": 1.06}, "HSE06": {"valence_band_top_eV": -0.17, "conduction_band_bottom_eV": 1.31}}, "host_static_permittivity_in_r²SCAN_principal_values": [13.1, 13.1, 13.1], "r²SCAN": {"moments_and_shares": "within VASP's atomic spheres", "nearest_atoms_of_the_replaced_atom_Å": {"As": [2.45, 2.46, 2.46, 2.46]}, "by_charge": {"+1": {"is_settled": false, "nearest_atoms_Å": {"As": [2.9, 2.91, 3.11, 3.12, 3.61], "Ga": [3.51, 3.52, 3.53], "Al": [3.54]}, "guest_off_its_site_Å": 1.1, "largest_move_of_a_host_atom_Å": 0.9, "the_cell's_moment_μB": 0, "highest_filled_orbital": {"eV": -0.2, "percent_on_the_guest": 1}, "lowest_empty_orbital": {"eV": 0.54, "percent_on_the_guest": 6}}, "0": {"nearest_atoms_Å": {"As": [2.93, 2.93, 3.05, 3.08], "Ga": [3.53, 3.59, 3.62], "Al": [3.6]}, "guest_off_its_site_Å": 0.95, "largest_move_of_a_host_atom_Å": 0.96, "the_cell's_moment_μB": 1, "moment_on_the_guest_μB": 0.04, "highest_filled_orbital": {"eV": 0.26, "percent_on_the_guest": 6}, "lowest_empty_orbital": {"eV": 0.72, "percent_on_the_guest": 7}}, "-1": {"nearest_atoms_Å": {"As": [2.97, 2.98, 3.0, 3.1], "Ga": [3.35, 3.59]}, "guest_off_its_site_Å": 0.91, "largest_move_of_a_host_atom_Å": 1.32, "the_cell's_moment_μB": 0, "highest_filled_orbital": {"eV": 0.28, "percent_on_the_guest": 5}, "lowest_empty_orbital": {"eV": 1.57, "percent_on_the_guest": 1}}}}, "HSE06": {"moments_and_shares": "Hirshfeld's and Voronoi's, in our DFT code", "nearest_atoms_of_the_replaced_atom_Å": {"As": [2.45, 2.46, 2.46, 2.46]}, "by_charge": {"+1": {"is_settled": false, "nearest_atoms_Å": {"As": [2.9, 2.9, 3.13, 3.14, 3.56, 3.59], "Ga": [3.48, 3.49, 3.5], "Al": [3.51]}, "guest_off_its_site_Å": 1.15, "largest_move_of_a_host_atom_Å": 0.9, "the_cell's_moment_μB": 0, "highest_filled_orbital": {"eV": -0.21, "percent_on_the_guest": 2}, "lowest_empty_orbital": {"eV": 0.84, "percent_on_the_guest": 6}}, "0": {"is_settled": false, "nearest_atoms_Å": {"As": [2.93, 2.94, 3.07, 3.1], "Ga": [3.52, 3.57, 3.6], "Al": [3.57]}, "guest_off_its_site_Å": 0.99, "largest_move_of_a_host_atom_Å": 0.97, "the_cell's_moment_μB": 1, "moment_on_the_guest_μB": 0.07, "highest_filled_orbital": {"eV": 0.23, "percent_on_the_guest": 5}, "lowest_empty_orbital": {"eV": 1.0, "percent_on_the_guest": 6}}, "-1": {"is_settled": false, "nearest_atoms_Å": {"As": [2.95, 2.96, 3.0, 3.09], "Ga": [3.36, 3.58, 3.68]}, "guest_off_its_site_Å": 0.91, "largest_move_of_a_host_atom_Å": 1.35, "the_cell's_moment_μB": 0, "highest_filled_orbital": {"eV": 0.22, "percent_on_the_guest": 5}, "lowest_empty_orbital": {"eV": 1.97, "percent_on_the_guest": 1}}}}, "DD-RSH-CAM": {"moments_and_shares": "Hirshfeld's and Voronoi's, in our DFT code", "nearest_atoms_of_the_replaced_atom_Å": {"As": [2.46, 2.46, 2.46, 2.46]}, "by_charge": {"+1": {"is_settled": false, "nearest_atoms_Å": {"As": [2.9, 2.9, 3.11, 3.11, 3.53, 3.57], "Ga": [3.47, 3.48, 3.49], "Al": [3.49]}, "guest_off_its_site_Å": 1.16, "largest_move_of_a_host_atom_Å": 0.9, "the_cell's_moment_μB": 0, "highest_filled_orbital": {"eV": -0.21, "percent_on_the_guest": 2}, "lowest_empty_orbital": {"eV": 0.97, "percent_on_the_guest": 6}}, "0": {"is_settled": false, "nearest_atoms_Å": {"As": [2.93, 2.93, 3.04, 3.08], "Ga": [3.51, 3.56, 3.6], "Al": [3.56]}, "guest_off_its_site_Å": 1.0, "largest_move_of_a_host_atom_Å": 0.97, "the_cell's_moment_μB": 1, "moment_on_the_guest_μB": 0.08, "highest_filled_orbital": {"eV": 0.28, "percent_on_the_guest": 6}, "lowest_empty_orbital": {"eV": 1.12, "percent_on_the_guest": 7}}, "-1": {"is_settled": false, "nearest_atoms_Å": {"As": [2.94, 2.96, 3.0, 3.08], "Ga": [3.34, 3.57, 3.67]}, "guest_off_its_site_Å": 0.94, "largest_move_of_a_host_atom_Å": 1.36, "the_cell's_moment_μB": 0, "highest_filled_orbital": {"eV": 0.25, "percent_on_the_guest": 5}, "lowest_empty_orbital": {"eV": 2.06, "percent_on_the_guest": 2}}}}}, "structure": {"host": {"relaxed_in": "r²SCAN", "relaxed_by": "our DFT code", "cell": {"a": 11.34}, "sites": [["Ga", "4a", 0, 0, 0], ["Ga", "24g", 0.0002, 0.25, 0.25], ["Al", "4b", 0.5, 0.5, 0.5], ["As", "16e", 0.3751, 0.3751, 0.3751], ["As", "16e", 0.875, 0.875, 0.875]], "starting_structure": "an ordered model of a disordered alloy, made by putting other elements into a structure from the Materials Project or the Crystallography Open Database and relaxing it with the learned potential PET-OMat"}, "defect_in_r²SCAN": {"supercell_vectors_Å": [[0.0, 11.34, 0.0], [-11.34, 0.0, 0.0], [0.0, 0.0, 11.34]], "the_16_nearest_atoms_from_the_guest_by_charge_Å": {"+1, not settled": [["As", -2.02, -0.63, -1.99], ["As", 1.98, -0.65, 2.03], ["As", 1.32, 2.48, -1.34], ["As", -1.36, 2.46, 1.35], ["Ga", 3.02, -1.8, 0.07], ["Ga", -0.08, -1.8, -3.02], ["Ga", -3.03, -1.81, -0.04], ["Al", 0.03, -1.82, 3.04], ["As", 1.36, -3.05, -1.37], ["As", -1.4, -3.07, 1.39], ["Ga", 2.77, 1.21, -2.8], ["Ga", -2.82, 1.2, 2.8], ["Ga", 2.92, 1.36, 2.92], ["Ga", -2.96, 1.35, -2.96], ["As", 4.23, -0.28, -1.42], ["As", 1.4, -0.28, -4.24]], "0": [["As", 2.01, -0.87, 1.95], ["As", -1.93, -0.93, -2.01], ["As", -1.31, 2.38, 1.38], ["As", 1.45, 2.34, -1.38], ["Ga", -2.92, -1.98, -0.01], ["Ga", 0.06, -1.97, -2.99], ["Al", 0.11, -1.99, 3.0], ["Ga", 3.05, -1.94, 0.02], ["As", -1.32, -3.26, 1.41], ["As", 1.48, -3.25, -1.4], ["Ga", -2.73, 1.04, 2.82], ["Ga", 2.89, 1.04, -2.82], ["Ga", -2.84, 1.1, -2.92], ["Ga", 2.99, 1.08, 2.91], ["As", -4.17, -0.44, 1.42], ["As", -1.34, -0.44, 4.24]], "-1": [["As", 2.19, -0.85, 1.81], ["As", -0.94, 2.31, 1.62], ["As", -1.66, -1.44, -2.05], ["As", 1.89, 2.13, -1.23], ["Ga", -2.48, -2.25, 0.12], ["Ga", 0.54, -2.2, -2.79], ["Ga", -2.39, 0.78, -2.76], ["Al", 0.6, -2.14, 3.05], ["Ga", -2.32, 0.84, 2.99], ["As", -0.87, -3.48, 1.56], ["Ga", 3.43, -2.12, 0.2], ["As", -3.71, -0.66, 1.57], ["As", 1.95, -3.5, -1.24], ["Ga", 3.33, 0.81, -2.66], ["Ga", -2.34, 3.65, 0.21], ["Al", 0.55, 3.55, -2.64]]}}}, "notes": {"on all the methods": ["Charges from +1 to −1 were calculated, in a supercell of 64 atoms whose images lie 11.3 Å apart. There, at one mean-value k-point, away from Γ, VASP relaxed 57 defect structures with PBEsol, and then, with r²SCAN, the best at each charge that the defect held. A relaxation stops, often at its first step in the second functional, once it is predicted to gain under 4 meV more in the first or 8 meV in the second (16 after its first step), and that gain is counted. One that runs out of steps may have up to 50 meV left. The size correction (after Kumagai and Oba) uses a static permittivity of 13.1. Of the structures in PBEsol, 36 began from random distortions on the reported site, at charges of +1, 0 and −1. Where PBEsol left other forms near the best there, the lowest few were relaxed in r²SCAN too. That stage found no clearly lower state that is counted. Since the first supercell's size can decide between close structures, five more of them, at charges of 0 and −1, were relaxed in r²SCAN in a larger one too. No clearly lower state came of that. Each of two sites of Ga had its own search through the charges. The numbers here are for the site Ga2, on which the defect costs least in r²SCAN, to within 0.05 eV, at a charge of 0.", "The levels on the other site are only for information, and are from r²SCAN's energies in the first supercell, counted from HSE06's valence-band top. On Ga1 it costs 0.02 eV more in mid-gap, and has (+1/0) at 0.49 eV; (0/−1) at 0.88 eV.", "This Ba has no valence electron left to give once the defect's charge is −1, so at +1 the further holes are on the host's atoms.", "Only the nearest neighbours are listed, so longer bonds may be left out.", "An element's sites are numbered in the order in which the structure lists them.", "Every value leaves out spin–orbit coupling, which in r²SCAN narrows the host's gap by 0.10 eV (10%).", "The host was relaxed with its symmetry kept. On a coarser k-mesh that both codes took, VASP's gap with the supercell's PAW files differs from our DFT code's in HSE06 by −0.015 eV (−1.0%), and in DD-RSH-CAM by −0.066 eV (−3.8%). The conduction-band bottom is set by our DFT code's gap, so depths below it from VASP's cells would change by as much against VASP's own.", "DD-RSH-CAM's share of exact exchange comes from the electronic permittivity in r²SCAN, and wasn't made self-consistent. Fitted to the screening in the random-phase approximation on r²SCAN's bands, its inverse range is 1.20 Å⁻¹.", "The search can still miss a lower structure. In 91 settled defects of a random sample, twelve further random starting structures at each charge that they held lowered the least energy at some Fermi level by over 0.1 eV in 11, in r²SCAN's first supercell. The median of those falls was 0.4 eV (17% of the gap), and the largest 1.9 eV. Counting unstable charges too, 27 of 424 states fell by over 0.1 eV. This record's values include no such further random structures.", "To scale any error here, 0.1 eV is 6.7% of this crystal's gap in HSE06. The tests and other runs of ours that the methods' notes cite mostly used earlier builds of the programs."], "on r²SCAN": ["Aligned by the mean electrostatic potential, HSE06's valence-band top lies 0.17 eV below r²SCAN's, and its conduction-band bottom 0.25 eV above r²SCAN's, whose gap is 1.06 eV with the supercell's settings. Unless it is said below, a deep level stays put while those edges move, so its depth changes by that edge's shift.", "With r²SCAN, VASP also relaxed the states that are stable or nearly so in a larger supercell, of 128 atoms whose images lie 16.0 Å apart, and corrected them likewise. That changed their energies by +0.20 eV at 0 and +0.12 eV at −1. In that cell they and the perfect crystal were last relaxed with four k-points in place of one, which by itself changed their energies by up to 0.14 eV. One more state was run in that cell, but at a charge of +1, a filled level lies too near an empty one there to be sure that it holds its electrons, so its energy is less sure. The results include those changes, while the structures and the relaxation that follows a capture are the first cell's. Any other charge takes the change of the nearest one that was repeated. Counting from the valence-band top, the first cell alone gave (+1/0) at 0.46 eV; (0/−1) at 0.74 eV. Not all of that is settled. A still larger cell might move the formation energy by up to as much again, either way.", "At a charge of −1, it has 4 As at 2.97 to 3.10 Å and 2 Ga at 3.35 to 3.59 Å, where Ga had 4 As at 2.46 Å, and lies 0.9 Å off the site, and one As atom has moved 1.3 Å away from the defect's site. At a charge of 0, with one unpaired electron and 56% of the atoms' spin on two As, it has 4 As at 2.93 to 3.08 Å and 1 Ga at 3.53 Å, where Ga had 4 As at 2.46 Å, and lies 1.0 Å off the site, and 2 As atoms have moved 0.8 to 1.0 Å away from the defect's site. At a charge of +1, it has 4 As at 2.90 to 3.12 Å and 3 Ga at 3.52 Å, where Ga had 4 As at 2.46 Å, and lies 1.1 Å off the site, and 2 As atoms have moved 0.9 Å away from the defect's site.", "These energies put the crystal 2 meV per atom above its competing phases of other formulas, which is within the functional's error, so it is taken as level with them, which narrows the chemical potentials' range or fixes them.", "At a charge of 0 the defect can capture an electron from the conduction-band bottom, which frees 0.83 eV. The atoms then move, by 8.3 amu^½ Å in mass-weighted distance, and give 0.31 eV to phonons, so the emission peaks at 0.52 eV. By the forces that set off that motion, the phonons' mean energy is 16 meV, and so the Huang–Rhys factor is 19. That makes the band 0.17 eV wide at half its height in the cold, and 0.30 eV at 300 K. The two states' parabolas cross 0.22 eV up, which is the classical barrier to capture without light. Any error in HSE06's gap passes into these energies. Stiff modes rule the phonons' mean energy, so the Huang–Rhys factor is a lower bound. In our tests of an earlier version of this method in GaN, emission peaks were 0.15 to 0.9 eV too low, or 4 to 26% of its gap.", "At a charge of +1 the larger supercell gave no usable energy for its lowest state, so that charge's energy and levels aren't settled. Whether a charge more positive than 0 is stable isn't known, since that turns on an energy that this method can't give.", "These numbers aren't settled, and are only for information. With the Fermi level at the valence-band top, the formation energy came out at 3.11 eV at a charge of +1. Counted from the valence-band top, the runs put the level (+1/0) at 0.46 eV.", "The supercell's shape and volume were held, and the strain around this Ba reaches its images, so the formation energies may be too high or too low.", "The chemical potentials rest on energies at 0 K in r²SCAN, by our DFT code, of the elements, the host and any competing phases, each relaxed within its symmetry and searched for lower magnetic states in small cells. Those phases were picked from lists of known and predicted crystals by earlier calculations and learned potentials' estimates, so one may have been missed. Unmeasured cells that seem to be only the host with a little of the guest weren't counted."], "on HSE06": ["Our DFT code then relaxed the perfect cell and three of the defect's structures in HSE06, on the same lattice. The perfect cell's atoms hardly moved. The valence-band top and the gap of 1.48 eV are HSE06's by our DFT code for the crystal's own cell, whose atoms were relaxed likewise, but on a k-mesh and with its symmetry kept. That hardly changed the gap.", "The study in r²SCAN has these doubts. At a charge of +1 the larger supercell gave no usable energy for its lowest state, so that charge's energy and levels aren't settled. Whether a charge more positive than 0 is stable isn't known, since that turns on an energy that this method can't give. The hybrid started only from its structures, so a level beside a charge of +1 isn't settled here either.", "At each structure's end our DFT code searched for a lower electronic state, with the net spin free. The atoms were held in that search, so it can miss a state that is lower only once they have moved. For the states that count it found none more than 0.03 eV lower.", "With r²SCAN, VASP also relaxed the states that are stable or nearly so in a larger supercell, of 128 atoms whose images lie 16.0 Å apart, and corrected them likewise. That changed their energies by +0.20 eV at 0 and +0.12 eV at −1. In that cell they and the perfect crystal were last relaxed with four k-points in place of one, which by itself changed their energies by up to 0.14 eV. One more state was run in that cell, but at a charge of +1, a filled level lies too near an empty one there to be sure that it holds its electrons, so its energy is less sure. HSE06 wasn't run in that cell, and its energies at those charges are given the same changes. Any other charge takes the change of the nearest one that was repeated.", "As the Fermi level rises through the gap, the defect's charge seems to go from +1 to 0, then −1. (+1/0) isn't settled, and came out 0.43 eV above the valence-band top and 1.06 eV below the conduction-band bottom. (0/−1) lies 0.59 eV above the valence-band top and 0.89 eV below the conduction-band bottom.", "Counting from the valence-band top, the study from r²SCAN's energies, in the same gap, has (+1/0) at 0.46 eV; (0/−1) at 0.65 eV. Not all of that study's levels are settled.", "At a charge of −1, it has 4 As at 2.95 to 3.09 Å and 2 Ga at 3.36 to 3.58 Å, where Ga had 4 As at 2.46 Å, and lies 0.9 Å off the site, and one As atom has moved 1.4 Å away from the defect's site. At a charge of 0, with one unpaired electron and 52% of the atoms' spin on two As, it has 4 As at 2.93 to 3.10 Å, 2 Ga at 3.52 to 3.57 Å and 1 Al at 3.57 Å, where Ga had 4 As at 2.46 Å, and lies 1.0 Å off the site, and 2 As atoms have moved 0.9 to 1.0 Å away from the defect's site. At a charge of +1, it has 4 As at 2.90 to 3.14 Å, 3 Ga at 3.49 Å and 1 Al at 3.51 Å, where Ga had 4 As at 2.46 Å, and lies 1.1 Å off the site, and 2 As atoms have moved 0.9 Å away from the defect's site.", "The defect's own relaxation in HSE06 gained 0.01 eV at +1, 0.01 eV at 0 and 0.02 eV at −1.", "At a charge of 0 the defect can capture an electron from the conduction-band bottom, which frees 0.89 eV. The atoms then move, by 9.3 amu^½ Å in mass-weighted distance, and give 0.33 eV to phonons, so the emission peaks at 0.56 eV. By the forces that set off that motion, the phonons' mean energy is 16 meV, and so the Huang–Rhys factor is 21. That makes the band 0.17 eV wide at half its height in the cold, and 0.31 eV at 300 K. The two states' parabolas cross 0.24 eV up, which is the classical barrier to capture without light. Any error in HSE06's gap passes into these energies. Stiff modes rule the phonons' mean energy, so the Huang–Rhys factor is a lower bound. This hybrid's light, as it's calculated here, wasn't checked against measurement."], "on DD-RSH-CAM": ["Our DFT code then relaxed the perfect cell and three of the defect's structures in DD-RSH-CAM, on the same lattice. The perfect cell's atoms moved by up to 0.01 Å, which gained 0.00 eV, and the defect's structures were given the same moves beforehand. The valence-band top and the gap of 1.71 eV are DD-RSH-CAM's by our DFT code for the crystal's own cell, whose atoms were relaxed likewise, but on a k-mesh and with its symmetry kept. That hardly changed the gap. DD-RSH-CAM's share of exact exchange falls from 100% at short range to 9% at long range, which is the inverse of the crystal's electronic permittivity, and is half way between at 0.4 Å.", "The study in r²SCAN has these doubts. At a charge of +1 the larger supercell gave no usable energy for its lowest state, so that charge's energy and levels aren't settled. Whether a charge more positive than 0 is stable isn't known, since that turns on an energy that this method can't give. The hybrid started only from its structures, so a level beside a charge of +1 isn't settled here either.", "At each structure's end our DFT code searched for a lower electronic state, with the net spin free. The atoms were held in that search, so it can miss a state that is lower only once they have moved. For the states that count it found none more than 0.03 eV lower.", "With r²SCAN, VASP also relaxed the states that are stable or nearly so in a larger supercell, of 128 atoms whose images lie 16.0 Å apart, and corrected them likewise. That changed their energies by +0.20 eV at 0 and +0.12 eV at −1. In that cell they and the perfect crystal were last relaxed with four k-points in place of one, which by itself changed their energies by up to 0.14 eV. One more state was run in that cell, but at a charge of +1, a filled level lies too near an empty one there to be sure that it holds its electrons, so its energy is less sure. DD-RSH-CAM wasn't run in that cell, and its energies at those charges are given the same changes. Any other charge takes the change of the nearest one that was repeated.", "As the Fermi level rises through the gap, the defect's charge seems to go from +1 to 0, then −1. (+1/0) isn't settled, and came out 0.52 eV above the valence-band top and 1.18 eV below the conduction-band bottom. (0/−1) lies 0.68 eV above the valence-band top and 1.03 eV below the conduction-band bottom.", "Counting from the valence-band top, the study from r²SCAN's energies, in HSE06's gap of 1.5 eV, has (+1/0) at 0.46 eV; (0/−1) at 0.65 eV. That puts (+1/0) 1.02 eV and (0/−1) 0.83 eV below HSE06's conduction-band bottom. Not all of that study's levels are settled.", "At a charge of −1, it has 4 As at 2.94 to 3.08 Å and 2 Ga at 3.34 to 3.57 Å, where Ga had 4 As at 2.46 Å, and lies 0.9 Å off the site, and one As atom has moved 1.4 Å away from the defect's site. At a charge of 0, with one unpaired electron and 53% of the atoms' spin on two As, it has 4 As at 2.93 to 3.08 Å, 2 Ga at 3.51 to 3.56 Å and 1 Al at 3.56 Å, where Ga had 4 As at 2.46 Å, and lies 1.0 Å off the site, and 2 As atoms have moved 0.9 to 1.0 Å away from the defect's site. At a charge of +1, it has 5 As at 2.90 to 3.53 Å, 3 Ga at 3.48 Å and 1 Al at 3.49 Å, where Ga had 4 As at 2.46 Å, and lies 1.2 Å off the site, and 2 As atoms have moved 0.9 Å away from the defect's site.", "The defect's own relaxation in DD-RSH-CAM gained 0.03 eV at +1, 0.02 eV at 0 and 0.03 eV at −1.", "At a charge of 0 the defect can capture an electron from the conduction-band bottom, which frees 1.03 eV. The atoms then move, by 9.5 amu^½ Å in mass-weighted distance, and give 0.33 eV to phonons, so the emission peaks at 0.70 eV. By the forces that set off that motion, the phonons' mean energy is 16 meV, and so the Huang–Rhys factor is 21. That makes the band 0.17 eV wide at half its height in the cold, and 0.31 eV at 300 K. The two states' parabolas cross 0.37 eV up, which is the classical barrier to capture without light. Any error in DD-RSH-CAM's gap passes into these energies. Stiff modes rule the phonons' mean energy, so the Huang–Rhys factor is a lower bound. This hybrid's light, as it's calculated here, wasn't checked against measurement."]}, "run_times": ["HSE06 single point, with a search for lower states, in our DFT code, 2 runs (64 atoms): 180 to 239 s each on 8 vCPUs (AMD EPYC, Intel Xeon).", "HSE06 relaxation, with a search for lower states, in our DFT code, 4 runs (64 atoms): 117 to 1,077 s each on 8 vCPUs (AMD EPYC, Intel Xeon).", "HSE06 band edges of the host in our DFT code, 2 runs (16 atoms): 17 to 40 s each on 16 vCPUs (AMD EPYC, Intel Xeon).", "HSE06 relaxation of the host's own cell in our DFT code (16 atoms): 37 s on 16 vCPUs (Intel Xeon).", "DD-RSH-CAM single point, with a search for lower states, in our DFT code, 2 runs (64 atoms): 259 to 265 s each on 8 vCPUs (AMD EPYC, Intel Xeon).", "DD-RSH-CAM relaxation, with a search for lower states, in our DFT code, 4 runs (64 atoms): 169 to 1,521 s each on 8 vCPUs (AMD EPYC, Intel Xeon).", "DD-RSH-CAM band edges of the host in our DFT code (16 atoms): 20 s on 16 vCPUs (AMD EPYC).", "DD-RSH-CAM relaxation of the host's own cell in our DFT code (16 atoms): 61 s on 8 vCPUs (AMD EPYC).", "DD-RSH-CAM band edges of the host in our DFT code (16 atoms): 48 s on 8 vCPUs (AMD EPYC).", "HSE06 single point of a reference in our DFT code, 2 runs (1 to 4 atoms): 9 to 23 s each on 8 vCPUs (AMD EPYC).", "r²SCAN single point, with a search for lower states, in our DFT code, 4 runs (64 atoms): 52 to 277 s each on 8 vCPUs (AMD EPYC, Intel Xeon).", "r²SCAN single point of a reference in our DFT code, 2 runs (1 to 4 atoms): 4 to 6 s each on 8 vCPUs (AMD EPYC, Intel Xeon).", "G₀W₀ of the host in our DFT code (16 atoms): 36 s on 16 vCPUs (Intel Xeon).", "G₀W₀ of a doped supercell in our DFT code, 2 runs (64 atoms): 84 to 106 s each on 16 vCPUs (AMD EPYC)."]}